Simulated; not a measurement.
{"formula": "Co2Ni5Pt2", "space_group": "C2/m", "property": "magnetic ground state among collinear orders", "method": {"name": "r²SCAN", "program": "dft", "known_error": "On metals of V to Ni other than oxides and halides in our tests, it told rightly whether a magnet has a net moment or is an antiferromagnet in 82 of 96, made strong magnets' net moments 14% too large on average, and gave moments to 13 of 22 that have no magnetic order. Its competing phases and elements may have used any of our builds. Put on one zero, their energies agreed within 0.13 meV per atom in nine of ten, but about one magnetic run in fifty ended in another state."}, "notes": ["The moments are spins alone, and a site's is that within a sphere whose radius is about 0.4 of its atom's shortest bond.", "A label such as Ni1 counts that element's sites, in the structure's order.", "The values with spin–orbit coupling rest on a further run, with no atom moved and the spins started along c. All the others leave it out.", "Moments that are too large can reverse the polarisation's sign, as they do in iron.", "r²SCAN puts the magnetic metals Cr, Fe and Co too low in energy beside many of their compounds, so one that has been made can seem unstable, most of all where that element is among its competing phases.", "In our tests r²SCAN made most magnetic metals' net moments too large, a few by over half. A weak moment can be several times too large, and even a large one may not be real."], "caution": "Some of these results are doubtful; see the notes after them.", "values": {"magnetic_order": "ferromagnetic", "kind_of_order_is_decided_in_this_method": true, "net_moment_μB_per_formula_unit": 8.48, "magnetisation_T": 0.93, "site_moments_μB": {"Co": 2.1, "Ni1": 0.82, "Ni2": 0.84, "Ni3": 0.88, "Pt": 0.33}, "spin_polarisation_at_fermi_level_percent": -73, "with_spin_orbit": {"sizes_of_spin_moments_μB": {"Co": 2.09, "Ni": 0.83, "Pt": 0.32}, "net_spin_moment_μB_per_formula_unit": 8.35}, "without_it_on_the_same_k_points": {"sizes_of_spin_moments_μB": {"Co": 2.09, "Ni": 0.84, "Pt": 0.32}, "net_spin_moment_μB_per_formula_unit": 8.37}, "list_of_orders": [{"order": "parallel spins", "energy_meV_per_magnetic_atom": 0}, {"order": "spins opposed in none of the Co–Ni3 pairs at 2.44 Å, none of the Ni3–Ni3 pairs at 2.48 Å, none of the Co–Ni1 pairs at 2.56 Å, none of the Ni1–Ni2 pairs at 2.57 Å and all of the Ni2–Ni2 pairs at 2.58 Å", "energy_meV_per_magnetic_atom": 75}, {"order": "spins opposed in half of the Co–Ni3 pairs at 2.44 Å, none of the Ni3–Ni3 pairs at 2.48 Å, half of the Co–Ni1 pairs at 2.56 Å, none of the Ni1–Ni2 pairs at 2.57 Å and none of the Ni2–Ni2 pairs at 2.58 Å", "energy_meV_per_magnetic_atom": 90}, {"order": "spins opposed in all of the Co–Ni3 pairs at 2.44 Å, all of the Ni3–Ni3 pairs at 2.48 Å, none of the Co–Ni1 pairs at 2.56 Å, all of the Ni1–Ni2 pairs at 2.57 Å and all of the Ni2–Ni2 pairs at 2.58 Å (0.5 μB on Ni)", "energy_meV_per_magnetic_atom": 98}]}, "structure": {"cell": {"a": 10.785, "b": 3.631, "c": 5.723, "beta": 108.55}, "sites": [["Co", "4i", 0.1166, 0, 0.6753], ["Ni", "2a", 0, 0, 0], ["Ni", "4i", 0.2259, 0, 0.3313], ["Ni", "4i", 0.328, 0, -0.0006], ["Pt", "4i", 0.4433, 0, 0.6728]], "relaxed_in": "r²SCAN", "starting_structure": "a calculated one from the Alexandria database"}, "ground_state": {"method": "r²SCAN", "program": "dft", "energy_above_hull_meV_per_atom": 33}, "notes_on_the_results": {"notes": ["By their coarse meshes of k-points, the list's energies can be several meV off.", "The polarisation is averaged over about 0.1 eV, and is negative since it favours the minority spin.", "This is the lowest state found from 37 collinear starts. The list's distances and energies, per Co or Ni atom, are from rougher runs with fewer k-points, on the structure relaxed from parallel spins. With the two compared states relaxed and with the full k-points, the best other state lies 66 meV per Co or Ni atom higher. The list leaves out further states, from +93 up."]}}